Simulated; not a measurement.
{"formula": "OsBr6Cl", "space_group": "C2/c", "property": "Bader charges", "method": {"name": "r²SCAN+rVV10, with Bader's analysis of the density", "program": "our DFT code", "known_error": "In our tests on over 100 crystals, our DFT code's and VASP's mean charges of an element differed by 0.01 e in the median, and by about 0.3 e at most, in perchlorates, where our DFT code's match a calculation with all the electrons."}, "notes": ["Sites are numbered by element in the order of the structure's list, and are given only where an element's atoms differ by 0.05 e or more.", "A Bader charge is not an oxidation state: in a salt it's usually smaller, and in an alloy it also counts how the atoms share the space.", "Our own script averages the atoms' charges, and gives any maximum of the density on a bond between two like atoms of a non-metal or metalloid to those atoms.", "The values leave out spin–orbit coupling.", "The remaining notes are on the crystal's structure and ground state.", "Without a U, the gap in r²SCAN+rVV10 of a compound with moments on an open d shell can be several times too narrow.", "The magnetic orders were compared without spin–orbit coupling, which is strong on Os, and can change which is lowest.", "r²SCAN+rVV10 can choose the wrong magnetic order, or give one to a crystal that really has none."], "caution": "The crystal's structure or ground state is in some doubt; see the notes after the results.", "structure": {"cell": {"a": 10.404, "b": 8.432, "c": 11.168, "beta": 79.77}, "sites": [["Os", "4c", 0.25, 0.25, 0], ["Br", "8f", 0.0257, 0.1726, 0.0783], ["Br", "8f", 0.1832, 0.473, 0.5028], ["Br", "8f", 0.2258, 0.2235, 0.7809], ["Cl", "4e", 0, 0.772, 0.25]], "relaxed_in": "r²SCAN+rVV10", "starting_structure": "a calculated one from the Alexandria database"}, "values": {"mean_charges_e": {"Os": 1.21, "Br": -0.18, "Cl": -0.11}, "charges_of_unlike_sites_e": {"Br1": -0.23, "Br2": -0.27, "Br3": -0.05}, "mean_basin_volumes_Å3": {"Os": 15.0, "Br": 32.4, "Cl": 27.9}}, "ground_state": {"method": "r²SCAN+rVV10", "program": "our DFT code", "energy_above_hull_meV_per_atom": 91, "magnetic_order": "antiferromagnetic"}, "notes_on_the_results": {"notes": ["The remaining notes are on the crystal's structure and ground state.", "The crystal's relaxation moved far from the starting structure."]}, "run_times": {"this_property": ["Our DFT code, r²SCAN+rVV10 single point with Bader charges (32 atoms, 48 k-points, spin-polarised): 2.3 min on 16 vCPUs (Intel Xeon)."]}}